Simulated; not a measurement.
{"material": "amorphous Si₇₇Zr₂₃ oxide", "nominal_atomic_percent": {"O": 66.67, "Si": 25.67, "Zr": 7.67}, "how_its_cells_were_made": "The learned potential PET-MAD-S 1.6 cooled 6 melts of about 102 atoms (starting temperature 4000 to 4400 K) at 88 to 98 K/ps, with its pressure corrected to DFT's, to 45% of their starting temperature, and then to 300 K in a few ps. VASP, in r²SCAN+rVV10 without spin, then relaxed each glass's atoms and volume at 0 K. Springs kept the hot anions from pairing. So fast a quench leaves more disorder than a real glass has, and the composition may really crystallise or unmix.", "cell": "Number 1 of 6. One cell's values scatter about the glass's.", "atoms_in_the_cell": {"O": 68, "Si": 26, "Zr": 8}, "structure": {"method": "A learned potential's quench, last relaxed in r²SCAN+rVV10 by our DFT code.", "cubic_cell_side_angstrom": 11.443, "positions_angstrom": {"O": [[1.68, 0.15, 8.18], [4.89, 5.28, 11.37], [1.56, 3.1, 7.34], [5.06, 2.67, 0.42], [6.41, 7.39, 10.48], [8.04, 4.67, 3.91], [8.65, 11.4, 2.24], [1.47, 6.04, 11.26], [4.45, 7.62, 0.74], [1.02, 7.7, 4.51], [3.29, 1.16, 2.12], [10.7, 7.62, 6.65], [1.58, 10.92, 10.71], [11.11, 10.62, 1.33], [8.35, 2.26, 9.17], [10.26, 4.02, 10.93], [5.91, 9.05, 8.42], [6.91, 3.92, 7.66], [10.09, 9.37, 3.2], [8.75, 4.95, 9.06], [1.44, 10.32, 3.69], [10.74, 6.45, 9.88], [0.55, 4.1, 1.45], [6.87, 0.15, 9.78], [3.76, 3.4, 3.47], [10.41, 4.86, 5.3], [10.97, 1.56, 7.71], [3.42, 9.83, 8.83], [4.73, 9.0, 3.06], [11.14, 4.16, 8.48], [1.85, 4.65, 4.58], [7.57, 2.28, 2.8], [4.05, 6.07, 4.02], [1.43, 6.28, 6.84], [0.51, 11.43, 5.85], [10.79, 1.86, 0.98], [6.12, 0.31, 1.65], [8.35, 8.27, 8.77], [7.54, 8.86, 3.18], [2.63, 5.39, 2.09], [4.54, 1.18, 4.51], [3.62, 10.38, 5.47], [9.41, 3.94, 1.91], [9.28, 7.01, 4.11], [2.49, 8.54, 2.26], [1.89, 1.53, 4.23], [6.81, 4.43, 1.51], [4.04, 10.2, 0.71], [3.84, 7.52, 6.15], [6.75, 3.92, 10.33], [6.48, 6.53, 8.04], [9.57, 0.19, 10.23], [6.11, 10.45, 4.73], [8.17, 5.85, 6.2], [5.54, 5.34, 5.98], [8.74, 9.25, 5.51], [1.72, 8.85, 6.57], [10.72, 10.38, 7.88], [0.71, 2.09, 9.94], [4.02, 7.01, 9.55], [6.02, 7.7, 4.85], [0.29, 8.38, 0.06], [1.39, 7.81, 9.19], [0.27, 6.67, 2.07], [5.38, 0.27, 6.92], [3.89, 0.52, 9.89], [7.94, 1.6, 0.28], [10.87, 0.53, 3.6]], "Si": [[1.21, 5.56, 1.36], [8.18, 1.02, 10.22], [6.82, 7.8, 8.96], [4.93, 6.81, 10.88], [3.95, 8.88, 1.58], [7.93, 3.84, 2.53], [8.89, 8.57, 4.05], [0.25, 0.13, 7.4], [0.77, 7.61, 6.12], [0.63, 7.19, 10.46], [0.87, 0.27, 4.32], [0.46, 2.68, 8.47], [10.6, 3.46, 0.96], [10.25, 4.94, 9.62], [4.88, 6.63, 5.29], [2.54, 11.09, 9.46], [3.37, 1.83, 3.59], [6.82, 5.39, 6.97], [7.54, 1.04, 1.76], [5.87, 4.04, 0.23], [9.03, 5.56, 4.86], [10.14, 10.98, 2.57], [7.68, 3.73, 9.07], [3.07, 4.86, 3.54], [4.92, 11.34, 5.41], [6.13, 9.04, 3.94]], "Zr": [[0.47, 8.62, 2.01], [3.02, 7.94, 8.12], [2.69, 8.93, 4.54], [0.76, 4.53, 6.17], [9.49, 8.97, 7.33], [4.48, 0.77, 0.63], [11.33, 0.55, 11.06], [5.36, 10.92, 8.69]]}}, "density": {"method": "The volume that VASP's r²SCAN+rVV10 gave after the learned potential's quench.", "known_error": "It was 4% from the measured density (root mean square) in 45 oxide glasses and dense films.", "g_per_cm3": 2.82}, "thermal_conductivity": {"method": "Calculated by the harmonic theory of Allen and Feldman, in r²SCAN+rVV10 without spin, by our plane-wave PAW DFT code. That relaxed the cell's atoms again at its volume, to 0.003 eV/Å, and found its force constants by perturbation theory, at 500 eV and Γ. They were interpolated to 4×4×4 wavevectors, with the long-ranged forces of the Born charges. A mode's diffusivity sums its couplings to the others by the heat flux, and we gave that sum's delta function a Gaussian's standard deviation of 1.4 meV, which is four spacings of the lower half of the modes. The modes have Bose–Einstein statistics, and the structure is frozen at every temperature. Anharmonicity, the long free paths of sound waves, any electrons' heat and a film's interfaces are left out.", "known_error": "It usually reads low, and it failed its check on films. For about 55 bulk oxide glasses at room temperature, it gave a median 0.8 of the measured value, and 0.65 to 1.1 for eight in ten. About a quarter of those were measured as diffusivities, which we multiplied by our own heat capacities. For 19 oxide and nitride films the median was 0.8 too, but that range was 0.5 to 1.6, and it predicted the changes between one laboratory's films no better than assuming none. In–Zn and In–Ga–Zn oxides read 0.45 to 0.75, and no oxide of Hf or Zr could be checked. Other temperatures are nearly unchecked, and the cold values can be much lower still, as Si₃N₄'s was at 100 K.", "cautions": ["Some of these results are doubtful; see the notes after them."], "at_300_k_w_per_m_k": 0.755, "along_x_y_and_z_at_300_k_w_per_m_k": [0.688, 0.788, 0.79], "by_temperature_w_per_m_k": {"100 K": 0.412, "150 K": 0.547, "200 K": 0.639, "250 K": 0.705, "300 K": 0.755, "400 K": 0.825, "500 K": 0.87, "600 K": 0.899}, "notes_on_the_results": {"cautions": ["In this cell, some interpolated modes away from Γ are imaginary, and are left out."]}}, "dielectric_response": {"method": "Perturbation theory in r²SCAN+rVV10 by our DFT code, on a shifted 2×2×2 mesh, with the ions' part from the harmonic modes at Γ. One soft mode can dominate that part in a cell.", "known_error": "These weren't themselves checked against measurements. In 356 oxide cells both constants were a median 2% above those of a method in VASP, whose static constant erred by about 25% against measured oxides. That one was 1.6 to 1.8 times too high for five of nine films with much La or Zr, and only 0.4 to 0.6 of the four highest measured constants, those of Nb₂O₅, SrTa₂O₆, LaLuO₃ and a bismuth borate.", "electronic_dielectric_constant": 2.55, "static_dielectric_constant": 6.21, "mean_born_charges_e": {"O": -1.8, "Si": 3.39, "Zr": 4.34}}, "run_times": ["r²SCAN+rVV10 relaxation, perturbation theory with a field and Allen–Feldman sums in our DFT code (102 atoms): 522 s on 16 vCPUs (AMD EPYC)."]}